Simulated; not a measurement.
{"formula": "Y4Cu3Zn", "space_group": "Pmmm", "property": "Bader charges", "method": {"name": "r²SCAN, with Bader's analysis of the density", "program": "our DFT code", "known_error": "In our tests on over 100 crystals, our DFT code's and VASP's mean charges of an element differed by 0.01 e in the median, and by about 0.3 e at most, in perchlorates, where our DFT code's match a calculation with all the electrons."}, "notes": ["A Bader charge is not an oxidation state: in a salt it's usually smaller, and in an alloy it also counts how the atoms share the space.", "Our own script averages the atoms' charges, and gives any maximum of the density on a bond between two like atoms of a non-metal or metalloid to those atoms.", "Electrons between the atoms, as in an electride, count as an atom's unless the density has a maximum there."], "structure": {"cell": {"a": 3.498, "b": 4.928, "c": 9.84}, "sites": [["Y", "1a", 0, 0, 0], ["Y", "1c", 0, 0, 0.5], ["Y", "2r", 0, 0.5, 0.245], ["Cu", "1f", 0.5, 0.5, 0], ["Cu", "2s", 0.5, 0, 0.2526], ["Zn", "1h", 0.5, 0.5, 0.5]], "relaxed_in": "r²SCAN", "starting_structure": "a calculated one from the Alexandria database"}, "values": {"mean_charges_e": {"Y": 1.5, "Cu": -1.53, "Zn": -1.42}, "mean_basin_volumes_Å3": {"Y": 16.9, "Cu": 25.3, "Zn": 25.9}}, "ground_state": {"method": "r²SCAN", "program": "our DFT code", "energy_above_hull_meV_per_atom": 18, "magnetic_order": "none"}, "run_times": {"this_property": ["Our DFT code, r²SCAN single point with Bader charges (8 atoms, 512 k-points): 35 s on 4 vCPUs (AMD EPYC)."]}}